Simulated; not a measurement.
{"formula": "SrPtAl2", "space_group": "Cmcm", "property": "surface energy and work function", "of": {"face": "(0 1 0)", "termination": "Sr, with 2 Al at 1.52 Å beneath it as cut"}, "method": {"name": "r²SCAN on a slab", "program": "dft", "known_error": "In our r²SCAN tests, work functions were 0.2 eV too low on average and up to 0.7 (37 faces of 16 crystals), and five elements' mean surface energies within 21% of measurement; compounds' are untested."}, "notes": ["The surface stress is rough: in our test on one face of a metal, it went from 0.8 to 1.9 N/m with the mesh and the thickness.", "The cut breaks 25.7 Sr–Al (3.65 Å), 6.4 Sr–Pt (3.10 Å) and 6.4 Sr–Sr (3.84 Å) bonds per nm², for the two new faces together.", "The slab is bare and stoichiometric. A learned potential (PET-OMat) chose its cut and starting positions, from which r²SCAN relaxed it. A reconstruction may have been missed, and no other thickness was tried.", "The values leave out spin–orbit coupling."], "structure": {"cell": {"a": 4.23, "b": 11.502, "c": 7.345}, "sites": [["Sr", "4c", 0, 0.0483, 0.25], ["Pt", "4c", 0, 0.7791, 0.25], ["Al", "8f", 0, 0.3193, 0.0609]], "relaxed_in": "r²SCAN", "starting_structure": "a calculated one from the Open Quantum Materials Database", "slab": {"atoms": 24, "thickness_A": 17.3, "surface_cell": {"a": 4.23, "b": 7.35, "gamma": 90.0}}}, "values": {"surface_energy_J_per_m2": 0.84, "work_function_eV": 2.28, "tensile_surface_stress_averaged_over_directions_N_per_m": 0.2, "outer_atoms_move_out_from_slab_middle_A": {"Sr": -0.18}}, "ground_state": {"method": "r²SCAN", "program": "dft", "energy_above_hull_meV_per_atom": 0, "magnetic_order": "none"}, "run_times": {"this_property": ["The learned potential PET-OMat, first guess at the structure, which DFT may not use (8 atoms): 19 s on 4 vCPUs (AMD EPYC).", "The learned potential PET-OMat, screening and relaxations of candidate slabs, 3 runs (at most 112 atoms): from 30 s (1 face) to 2.5 min (13 faces) on 16 vCPUs, summing to 3.9 min.", "r²SCAN relaxation in a fixed cell, 3 runs (cell with vacuum): from 31 s (24 atoms, 45 k-points, 5 steps) to 47 s (40 atoms, 20 k-points, 6 steps) on 16 vCPUs (Intel Xeon), summing to 1.8 min.", "r²SCAN single point, 6 runs: from 12 s (16 atoms, 169 k-points, cell with vacuum) to 58 s (8 atoms, 1,240 k-points) on 16 vCPUs, summing to 3.8 min.", "Together these used 2.5 vCPU-hours.", "These runs were for 3 cuts of its faces together."]}}